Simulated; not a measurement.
{"series": "The ions of Al(NH3)X, in the gas", "what_changes": "the ligand X", "about": "These values are gathered from the members' own records, and the series may have further members that aren't given here. A pair of members is compared in the methods that have both. The methods disagree on it if two put it in opposite orders, each by more than any stated margin, and it's otherwise too close to tell if one is within that margin. Signs are counted likewise. A percentage is null where the mean size is within the margin. Agreement between methods doesn't show that they're right.", "quantities": [{"quantity": "the vertical ionisation energy, in eV", "methods_and_checks": ["Single points in PySCF, in a triple-zeta basis with diffuse functions (quadruple zeta for CCSD(T)), on ωB97X-D3(BJ) structures, with a shared spin–orbit shift and, unless the value is vertical, zero-point energy. A member may never have been made. The check that follows covers only the members that are marked as within it. On 58 measured vertical ionisation energies of main-group molecules (all closed-shell, and mostly halides, hydrides and organics), ωB97M-V is off by a mean of 0.14 eV (1.3%), which passes the limit of 3% that was set beforehand, as do its trends."], "members": [{"member": "AlH(NH3) (X = H)", "ωB97M-V": 6.85, "PBE0-D3(BJ)": 6.73, "r²SCAN-D4": 6.62, "B2GP-PLYP-D3(BJ)": 6.73, "CCSD(T)": 6.9}, {"member": "AlMe(NH3) (X = Me)", "ωB97M-V": 6.57, "PBE0-D3(BJ)": 6.44, "r²SCAN-D4": 6.33, "B2GP-PLYP-D3(BJ)": 6.47, "CCSD(T)": 6.64}, {"member": "AlCl(NH3) (X = Cl)", "ωB97M-V": 7.76, "PBE0-D3(BJ)": 7.6, "r²SCAN-D4": 7.44, "B2GP-PLYP-D3(BJ)": 7.62, "CCSD(T)": 7.75}], "agreement": {"margin": 0.05, "all methods": {"on_each_member's_sign": {"agree": 3, "disagree": 0}, "on_each_pair's_order": {"agree": 3, "disagree": 0}}, "PBE0-D3(BJ) against ωB97M-V": {"on_each_member's_sign": {"agree": 3, "disagree": 0}, "on_each_pair's_order": {"agree": 3, "disagree": 0}, "mean_difference": -0.137, "mean_absolute_difference_as_percent_of_the_mean_size": 1.9, "mean_absolute_difference_in_changes_between_members_as_percent_of_their_mean_size": 3.4}, "r²SCAN-D4 against ωB97M-V": {"on_each_member's_sign": {"agree": 3, "disagree": 0}, "on_each_pair's_order": {"agree": 3, "disagree": 0}, "mean_difference": -0.263, "mean_absolute_difference_as_percent_of_the_mean_size": 3.7, "mean_absolute_difference_in_changes_between_members_as_percent_of_their_mean_size": 7.6}, "B2GP-PLYP-D3(BJ) against ωB97M-V": {"on_each_member's_sign": {"agree": 3, "disagree": 0}, "on_each_pair's_order": {"agree": 3, "disagree": 0}, "mean_difference": -0.12, "mean_absolute_difference_as_percent_of_the_mean_size": 1.7, "mean_absolute_difference_in_changes_between_members_as_percent_of_their_mean_size": 3.4}, "CCSD(T) against ωB97M-V": {"on_each_member's_sign": {"agree": 3, "disagree": 0}, "on_each_pair's_order": {"agree": 3, "disagree": 0}, "mean_difference": 0.0367, "mean_absolute_difference_as_percent_of_the_mean_size": 0.6, "mean_absolute_difference_in_changes_between_members_as_percent_of_their_mean_size": 6.7}}}, {"quantity": "the adiabatic ionisation energy, in eV", "methods_and_checks": ["Single points in PySCF, in a triple-zeta basis with diffuse functions (quadruple zeta for CCSD(T)), on ωB97X-D3(BJ) structures, with a shared spin–orbit shift and, unless the value is vertical, zero-point energy. A member may never have been made. Each ion has the lowest form that any start reached. Other isomers weren't searched for, and may lie lower. The check that follows covers only the members that are marked as within it. On 34 measured adiabatic ionisation energies of main-group molecules (mostly small hydrides, halides and alkyls, and none of Ga, In, Sn or Zn), ωB97M-V is off by a mean of 0.16 eV (1.6%), which passes the limit of 3% that was set beforehand, as do its trends."], "members": [{"member": "AlH(NH3) (X = H)", "ωB97M-V": 6.59, "PBE0-D3(BJ)": 6.44, "r²SCAN-D4": 6.32, "B2GP-PLYP-D3(BJ)": 6.42, "CCSD(T)": 6.59}, {"member": "AlMe(NH3) (X = Me)", "ωB97M-V": 6.32, "PBE0-D3(BJ)": 6.14, "r²SCAN-D4": 6.03, "B2GP-PLYP-D3(BJ)": 6.17, "CCSD(T)": 6.35}, {"member": "AlCl(NH3) (X = Cl)", "ωB97M-V": 7.34, "PBE0-D3(BJ)": 7.13, "r²SCAN-D4": 6.98, "B2GP-PLYP-D3(BJ)": 7.15, "CCSD(T)": 7.27}], "agreement": {"margin": 0.05, "all methods": {"on_each_member's_sign": {"agree": 3, "disagree": 0}, "on_each_pair's_order": {"agree": 3, "disagree": 0}}, "PBE0-D3(BJ) against ωB97M-V": {"on_each_member's_sign": {"agree": 3, "disagree": 0}, "on_each_pair's_order": {"agree": 3, "disagree": 0}, "mean_difference": -0.18, "mean_absolute_difference_as_percent_of_the_mean_size": 2.7, "mean_absolute_difference_in_changes_between_members_as_percent_of_their_mean_size": 5.9}, "r²SCAN-D4 against ωB97M-V": {"on_each_member's_sign": {"agree": 3, "disagree": 0}, "on_each_pair's_order": {"agree": 3, "disagree": 0}, "mean_difference": -0.307, "mean_absolute_difference_as_percent_of_the_mean_size": 4.5, "mean_absolute_difference_in_changes_between_members_as_percent_of_their_mean_size": 8.8}, "B2GP-PLYP-D3(BJ) against ωB97M-V": {"on_each_member's_sign": {"agree": 3, "disagree": 0}, "on_each_pair's_order": {"agree": 3, "disagree": 0}, "mean_difference": -0.17, "mean_absolute_difference_as_percent_of_the_mean_size": 2.5, "mean_absolute_difference_in_changes_between_members_as_percent_of_their_mean_size": 3.9}, "CCSD(T) against ωB97M-V": {"on_each_member's_sign": {"agree": 3, "disagree": 0}, "on_each_pair's_order": {"agree": 3, "disagree": 0}, "mean_difference": -0.0133, "mean_absolute_difference_as_percent_of_the_mean_size": 0.5, "mean_absolute_difference_in_changes_between_members_as_percent_of_their_mean_size": 9.8}}}, {"quantity": "the peak of the total cross section for ionisation by electrons, in Å²", "methods_and_checks": ["The binary-encounter-Bethe (BEB) model, on PySCF's Hartree–Fock orbitals with its threshold moved to DFT's ionisation energy, or on G₀W₀'s levels from ωB97X-D3(BJ). Both have core potentials beyond Ne. On 13 measured peak cross sections of main-group molecules (etchants, CO2 and halides of Si, Ga, Ge and Sn), BEB on Hartree–Fock's levels is off by a mean of 1.54 Å² (20.6%), and it misses the limits that were set beforehand (20% in values, 50% in their differences, and 85% of those with the right sign). On those 13, BEB on G₀W₀'s levels is off by 22.7%, and misses the limits too. On 7 more (alcohols, oxides of nitrogen and C2H2), which are too few to judge, the two are off by 12.5% and 20.6%, or 16.1% and 19.5% with a rough value for SiMe4."], "members": [{"member": "AlH(NH3) (X = H)", "BEB on Hartree–Fock's levels": 8.2, "BEB on G₀W₀'s levels": 8.52}, {"member": "AlMe(NH3) (X = Me)", "BEB on Hartree–Fock's levels": 10.7, "BEB on G₀W₀'s levels": 11.4}, {"member": "AlCl(NH3) (X = Cl)", "BEB on Hartree–Fock's levels": 10.1, "BEB on G₀W₀'s levels": 11.0}], "agreement": {"BEB on G₀W₀'s levels against BEB on Hartree–Fock's levels": {"on_each_member's_sign": {"agree": 3, "disagree": 0}, "on_each_pair's_order": {"agree": 3, "disagree": 0}, "mean_difference": 0.64, "mean_absolute_difference_as_percent_of_the_mean_size": 6.6, "mean_absolute_difference_in_changes_between_members_as_percent_of_their_mean_size": 23.2}}}, {"quantity": "the mean static electronic polarisability, in Å³", "methods_and_checks": ["ωB97M-V without its VV10 term, in PySCF, with all electrons in x2c-TZVPPall and diffuse functions. The polarisability is the electronic part alone, from the dipole in small static fields. The check that follows covers only the members that are marked as within it. On 16 measured polarisabilities (of hydrides, halides, three metallocenes and OsO4), ωB97M-V is off by a mean of 0.31 Å³ (3.6%), which passes the limit of 6% that was set beforehand, as do its trends."], "members": [{"member": "AlH(NH3) (X = H)", "ωB97M-V": 10.1}, {"member": "AlMe(NH3) (X = Me)", "ωB97M-V": 12.8}, {"member": "AlCl(NH3) (X = Cl)", "ωB97M-V": 11.0}]}]}